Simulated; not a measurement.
{"formula": "TlLa2NpO8", "space_group": "P2/m", "property": "orbital make-up of the electronic states", "method": {"name": "r²SCAN, with Löwdin's projections of the states", "program": "our DFT code", "known_error": "In our tests on 61 crystals, our DFT code and VASP agreed within 0.05 eV on a centre and 1 point on a share nine times in ten, but another choice of orbitals often changes a share by 10 to 60% of itself, and typically moves a centre by 0.1 eV, or by 0.3 for an early metal's d and 0.7 for a metal's p."}, "notes": ["Our DFT code projects the states on free atoms' orbitals, made orthogonal by Löwdin's method, and our own script averages over energy, so counts and shares are approximate.", "A shell's centre is the mean energy of the middle 80% of its filled states, over all its element's atoms, and its marks are the means around their 10% and 90% points. Its count includes its share of the bonds, so a formally empty shell has one too.", "What a shell has below the lowest energy that is counted, as in the 2s bands of N, O and F, is left out, so its count can be short.", "Energies are from the valence-band top, and states are counted down to −12 eV, or −17 for Tl 6s. A shell may have gaps between its marks, so its centre is a mean and needn't be a level. Weight in a distant band can pull a mark far out, and the centre too.", "In reality the 5f states of Np are much changed by spin–orbit coupling and by correlation, which are left out, so their figures are only a rough guide.", "The shares of the highest filled and the lowest empty state are means over any states that are degenerate with them. Those within 0.3 eV can differ, since a flatter band nearby can outweigh that state.", "The rest of the states lies in shells that aren't named, such as most elements' outer s, or in no orbital, as between the atoms. Most metals' empty p shells aren't projected on, so their neighbours' counts and shares take in part of that weight.", "The d shells of La and Np are wide enough to take in part of the neighbours' states, so their weight in the filled states can be too high.", "The f shell of La is empty in the free atom, so its count is mixed in from other states, and its weight in the filled states depends much on the projection.", "These states are calculated without spin–orbit coupling, which would split Tl 6p.", "The remaining notes are on the crystal's structure and ground state.", "Where empty 5f levels set the gap, that in r²SCAN can be far narrower than a hybrid functional's, and we haven't tested it against measurement.", "With spin–orbit coupling a gap in r²SCAN is usually too narrow, so it needn't be nearer the real one than the gap without."], "structure": {"cell": {"a": 4.123, "b": 7.91, "c": 5.481, "beta": 97}, "sites": [["Tl", "1a", 0, 0, 0], ["La", "2l", 0.5, 0.256, 0.5], ["Np", "1b", 0, 0.5, 0], ["O", "2m", 0.3874, 0, 0.255], ["O", "2n", 0.4269, 0.5, 0.221], ["O", "4o", 0.0555, 0.2987, 0.7696]], "relaxed_in": "r²SCAN", "starting_structure": "a calculated one from the Alexandria database"}, "values": {"filled_shells": {"Tl 6s": {"electrons_per_atom": 0.9, "centre_eV": -4.91, "lower_mark_eV": -5.7, "upper_mark_eV": -2.3}, "Tl 6p": {"electrons_per_atom": 0.6, "centre_eV": -2.78, "lower_mark_eV": -3.7, "upper_mark_eV": -1.5}, "La 5d": {"electrons_per_atom": 1.1, "centre_eV": -2.6, "lower_mark_eV": -4.3, "upper_mark_eV": -1.0}, "La 4f": {"electrons_per_atom": 0.2, "centre_eV": -1.5, "lower_mark_eV": -3.4, "upper_mark_eV": -0.5}, "Np 6d": {"electrons_per_atom": 1.6, "centre_eV": -3.5, "lower_mark_eV": -4.4, "upper_mark_eV": -2.0}, "Np 5f": {"electrons_per_atom": 3.5, "centre_eV": -1.92, "lower_mark_eV": -3.2, "upper_mark_eV": -0.7}, "O 2p": {"electrons_per_atom": 4.6, "centre_eV": -1.99, "lower_mark_eV": -3.9, "upper_mark_eV": -0.6}}, "shares_within_0.3_eV_of_the_valence_band_top_percent": {"O 2p": 86, "Np 5f": 6, "La 4f": 1, "La 5d": 1, "the rest": 5}, "shares_within_0.3_eV_of_the_conduction_band_bottom_percent": {"Np 5f": 90, "O 2p": 8, "the rest": 1}, "shares_of_the_highest_filled_state_percent": {"O 2p": 85, "Np 5f": 8, "the rest": 6}, "shares_of_the_lowest_empty_state_percent": {"Np 5f": 97, "O 2p": 2}}, "ground_state": {"method": "r²SCAN", "program": "our DFT code", "energy_above_hull_meV_per_atom": 61, "magnetic_order": "none"}, "run_times": {"this_property": ["Our DFT code, r²SCAN single point with density of states (12 atoms, 120 k-points, 980-point k-mesh for the density of states): 41 s on 16 vCPUs (Intel Xeon)."]}}